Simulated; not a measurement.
{"film": "amorphous LaAlO₃", "guest": "Pd", "method": "Plane-wave PAW DFT in our DFT code, at Γ, in fixed periodic cells with one added atom of the guest. Many starts were proposed by a learned potential, and r²SCAN found every structure here, with a cutoff of 330 eV, coarse grids and a held total spin. Energies are single points at those structures, with a free spin and the program's search for lower electronic states, in r²SCAN, r²SCAN+rVV10 and PBEsol at 570 eV, and in HSE06 and DD-PBE0 at 510 eV. (The cutoffs are smooth, and the program's warnings quote their upper ends, 10% higher.) Another method may prefer another site, spin or path than r²SCAN's. DD-PBE0 is PBE0 with 1/ε∞ of exact exchange, here 0.29. A full shell with a wide gap was tested for a magnetic state only in r²SCAN. There is no spin–orbit coupling, and no thermal or zero-point term. A cell's highest filled and lowest empty Kohn–Sham levels are given where they lie at the guest, shifted for its images, which can put them outside the gap.", "cells": "The film is modelled by 6 periodic cells, with no surface, which were chosen from 8 for a low energy and a wide gap. First the learned potential PET-MAD-S 1.6 quenched them from the melt at a median rate of about 60 K/ps, with springs to keep hot anions from pairing. r²SCAN, in an earlier build of our DFT code, then aged each by keeping whichever of over 100 local disturbances lowered it, and r²SCAN+rVV10 relaxed it to zero stress. This record uses 2 of them.", "check_against_measurements": "We found no measured energy of solution or charge level to check these against. Ten ions' bonds in silica, two silicate glasses and As₂Se₃ were a mean of 3.7% from those in X-ray absorption, and mostly too long, which missed our mark of 3%. The measured ions have compensating charges nearby, which these lack, and six are in a glass of another composition.", "known_errors": "Cells scatter by a median 0.14 eV, and in 10 trials another seed's first search moved the stablest energy by a mean of 0.15 eV (each about 6% of a typical one), and at worst by 0.65 eV. In cells four times as large, 9 energies at charge +1 moved by a mean of 0.02 eV (about 1%), 16 at +2 by 0.10 eV (2%), and 10 at higher charges by 0.25 eV (5%), and at worst by 0.53 eV. About a tenth of charged sites have a potential that is centred away from the guest, and can be further off. VASP's r²SCAN, at the same structures, differed from 21 energies of solution by a mean of 0.04 eV (1.5%). A search twice as hard found a site over 0.1 eV lower for 16 of 81 charges, and ended that much higher for 3. Real films have rarer and deeper sites, and other defects, than a few small cells do, and their density may differ.", "film_alone": {"atoms_in_a_cell": {"Al": 21, "La": 21, "O": 63}, "density_g_per_cm3": 4.99, "r²SCAN_permittivity_at_Γ_as_a_median_of_three_cells": {"static": 16.14, "optical": 3.48}, "gap_at_Γ_eV": {"r²SCAN": 4.15, "r²SCAN+rVV10": 4.06, "PBEsol": 3.61, "HSE06": 5.2, "DD-PBE0": 6.3}}, "definitions": "An energy of solution is that of moving one atom from its own crystal (fcc Pd, relaxed in each semilocal method on a dense mesh), or from the vacuum, to the lowest site found in a cell. Any electrons go to or from the middle of that method's gap. A real contact sets another Fermi level, and each eV higher adds the charge × 1 eV, so a negative energy needn't mean that the metal dissolves. A charge is the whole cell's, and needn't be the guest's oxidation state. Its images are corrected by Kumagai and Oba's scheme. Charges from −1 to +2 were tried. A learned potential relaxed over 100 starts in a cell, in its voids and its bonds, and at each charge r²SCAN relaxed the lowest few and some others. In cell 1 r²SCAN also started from low sites found there for Fe, Zn and Ru. In cell 2 r²SCAN also started from low sites found there for Ru and Mn. The guest replaces no atom, so a slow reaction with the film could end lower. A charge has values only if r²SCAN leaves no loose electron, hole or spin in the film in at least half of the cells, though the film's own bonds may take up or give a pair of electrons. A level under 0 or over the gap lies in a band. Two of the film's atoms count as bonded up to 0.33 Å over their covalent radii's sum, unless both are Si, Ge, B or P and they share two or more N, O or C neighbours. A bond is listed as broken or made only if their distance also changes by over 0.5 Å, and a metal's contacts with metals, Si or Ge aren't listed.", "stablest_charge_at_mid-gap": {"r²SCAN": "0", "r²SCAN+rVV10": "0", "PBEsol": "0", "HSE06": "0", "DD-PBE0": "+2"}, "its_mean_energy_of_solution_eV": {"from_its_crystal": {"r²SCAN": 1.42, "r²SCAN+rVV10": 1.32, "PBEsol": 1.37}, "from_the_free_atom": {"r²SCAN": -2.67, "r²SCAN+rVV10": -3.12, "PBEsol": -3.08, "HSE06": -1.74, "DD-PBE0": -1.73}}, "references'_moments_μB": {"an_atom_of_its_crystal": {"r²SCAN": 0.4, "r²SCAN+rVV10": 0.4, "PBEsol": 0.2}}, "mean_charge_levels_over_the_valence_edge_eV": {"r²SCAN": {"+2/0": 1.87, "0/−1": 3.8}, "r²SCAN+rVV10": {"+2/0": 1.88, "0/−1": 3.76}, "PBEsol": {"+2/0": 1.58, "0/−1": 3.43}, "HSE06": {"+2/0": 2.53, "0/−1": 4.61}, "DD-PBE0": {"+2/0": 3.17, "0/−1": 5.25}}, "methods_agree_on": {"the_stablest_charge": false, "the_sign_from_its_crystal": true, "the_sign_from_the_free_atom": true}, "by_charge": {"−1": {"mean_from_its_crystal_eV": {"r²SCAN": 3.14, "r²SCAN+rVV10": 3.05, "PBEsol": 2.99}, "mean_from_the_free_atom_eV": {"r²SCAN": -0.95, "r²SCAN+rVV10": -1.39, "PBEsol": -1.45, "HSE06": 0.27, "DD-PBE0": 0.41}, "r²SCAN_lowest_sites": {"cell 1": {"from_its_crystal_eV": 3.18, "charge_correction_in_that_eV": 0.13, "film's_bonds_changed": {"broken": {"La–O": 2}, "made": {"Al–O": 1, "La–O": 3}}, "neighbours_Å": "O 2.28, Al 2.69, La 2.70, Al 2.84, La 3.92", "guest's_Bader_charge_e": -0.59, "cell's_moment_μB": 1.0, "guest's_Hirshfeld_moment_μB": 0.3, "highest_filled_level": {"over_the_film's_valence_edge_eV": 2.19, "share_on_the_guest": 0.39}, "lowest_empty_level": {"over_the_film's_valence_edge_eV": 3.19, "share_on_the_guest": 0.38}, "atoms_within_3.6_Å_of_the_guest_xyz": "O 1.04 1.63 -1.21; Al 0.04 -2.41 -1.19; La 2.33 -0.90 1.03; O -2.71 -0.53 0.07; Al -2.33 -0.24 -1.61; O -1.35 -1.62 -2.12; O -1.70 1.20 -2.33; Al -0.32 2.27 -2.13; O 0.47 1.89 2.48; O 1.44 -2.86 -0.23; O -1.88 2.68 0.73; La -2.75 0.95 1.96; La 1.94 0.09 -2.97"}, "cell 2": {"from_its_crystal_eV": 3.11, "charge_correction_in_that_eV": 0.1, "film's_bonds_changed": {"broken": {"La–O": 1}, "made": {"La–O": 1}}, "neighbours_Å": "O 2.04, O 2.08, La 2.94, La 3.48", "guest's_Bader_charge_e": -0.44, "cell's_moment_μB": 1.0, "guest's_Hirshfeld_moment_μB": 0.12, "highest_filled_level": {"over_the_film's_valence_edge_eV": 3.84, "share_on_the_guest": 0.22}, "atoms_within_3.6_Å_of_the_guest_xyz": "O -1.68 -0.55 -1.02; O 1.81 0.84 0.60; Al -0.67 -1.15 -2.35; Al 2.32 -0.75 1.22; La 1.94 1.13 -1.90; O 1.31 -1.65 2.38; La 0.47 3.02 0.99; O -0.58 1.80 2.64; O -2.90 1.14 0.93; La -2.41 1.80 -1.25; Al -2.05 0.92 2.42; O -0.16 -2.80 -1.90; O 0.83 -0.72 -3.24; O -0.33 1.82 -2.93; La 0.43 -3.36 0.79; O 2.91 -2.06 0.15; La -3.16 -1.61 0.54"}}}, "0": {"mean_from_its_crystal_eV": {"r²SCAN": 1.42, "r²SCAN+rVV10": 1.32, "PBEsol": 1.37}, "mean_from_the_free_atom_eV": {"r²SCAN": -2.67, "r²SCAN+rVV10": -3.12, "PBEsol": -3.08, "HSE06": -1.74, "DD-PBE0": -1.7}, "r²SCAN_lowest_sites": {"cell 1": {"from_its_crystal_eV": 1.68, "film's_bonds_changed": {"broken": {"La–O": 2}, "made": {"La–O": 1}}, "neighbours_Å": "O 2.11, O 2.16, La 2.74, Al 2.89", "guest's_Bader_charge_e": -0.05, "cell's_moment_μB": 0, "highest_filled_level": {"over_the_film's_valence_edge_eV": 1.04, "share_on_the_guest": 0.66}, "atoms_within_3.6_Å_of_the_guest_xyz": "O 0.85 1.53 -1.18; O -0.23 -1.99 0.80; La 2.15 -1.08 1.31; Al -0.35 -2.70 -0.79; Al -2.49 -0.51 -1.37; Al -0.60 2.14 -1.97; O -1.87 0.92 -2.12; O -2.91 -0.84 0.30; O -1.50 -1.91 -1.91; La 1.81 -0.38 -2.51; O 0.31 1.61 2.82; O -2.08 2.39 1.05; O 1.13 -2.82 -1.66; O 2.88 1.27 1.51"}, "cell 2": {"from_its_crystal_eV": 1.16, "film's_bonds_changed": {"broken": {"La–O": 1}, "made": {"La–O": 1}}, "neighbours_Å": "O 2.02, O 2.07, La 3.63", "guest's_Bader_charge_e": -0.16, "cell's_moment_μB": 0, "highest_filled_level": {"over_the_film's_valence_edge_eV": 0.95, "share_on_the_guest": 0.65}, "atoms_within_3.6_Å_of_the_guest_xyz": "O -1.63 -0.65 -0.99; O 1.82 0.80 0.55; Al -0.62 -1.19 -2.36; Al 2.36 -0.76 1.22; La 2.05 1.07 -1.93; O 1.27 -1.62 2.33; O -2.83 1.10 0.89; O -0.52 1.77 2.60; La 0.51 3.01 0.97; La -2.40 1.72 -1.30; Al -1.99 0.88 2.39; O -0.29 1.74 -2.88; O -0.08 -2.83 -1.88; O 2.69 -2.08 0.09; O 0.90 -0.77 -3.23; La -3.12 -1.70 0.55"}}}, "+1": {"mean_from_its_crystal_eV": {"r²SCAN": 1.79, "r²SCAN+rVV10": 1.64, "PBEsol": 2.0}, "mean_from_the_free_atom_eV": {"r²SCAN": -2.31, "r²SCAN+rVV10": -2.8, "PBEsol": -2.44, "HSE06": -1.53, "DD-PBE0": -1.62}, "r²SCAN_lowest_sites": {"cell 1": {"from_its_crystal_eV": 1.65, "film's_bonds_changed": {"broken": {"Al–O": 1, "La–O": 8}, "made": {"La–O": 13}}, "neighbours_Å": "O 2.21, O 2.22, O 2.25, O 2.38", "guest's_Bader_charge_e": 0.5, "cell's_moment_μB": 1.0, "guest's_Hirshfeld_moment_μB": 0.72, "highest_filled_level": {"over_the_film's_valence_edge_eV": 1.33, "share_on_the_guest": 0.53}, "lowest_empty_level": {"over_the_film's_valence_edge_eV": 3.05, "share_on_the_guest": 0.67}, "atoms_within_3.6_Å_of_the_guest_xyz": "O -0.09 -1.83 -1.22; O 0.54 -0.66 2.05; O -0.48 1.87 1.15; O -0.48 0.94 -2.13; O -2.81 -0.87 -0.17; La -1.80 2.57 -0.56; La -1.64 -1.51 2.35; La 1.68 2.22 1.71; Al 2.10 -1.43 2.07; Al 0.98 1.76 -2.65; O 1.50 2.71 -1.26; La -2.10 -0.80 -2.50; Al -0.97 -3.28 -0.76"}, "cell 2": {"from_its_crystal_eV": 1.92, "charge_correction_in_that_eV": 0.09, "film's_bonds_changed": {"broken": {"La–O": 1}, "made": {"La–O": 1}}, "neighbours_Å": "O 2.08, O 2.15, O 2.33, O 2.34, Al 2.53, La 2.94", "guest's_Bader_charge_e": 0.38, "cell's_moment_μB": 1.0, "guest's_Hirshfeld_moment_μB": 0.65, "highest_filled_level": {"over_the_film's_valence_edge_eV": 1.05, "share_on_the_guest": 0.48}, "lowest_empty_level": {"over_the_film's_valence_edge_eV": 2.53, "share_on_the_guest": 0.6}, "atoms_within_3.6_Å_of_the_guest_xyz": "O -0.96 -0.97 -1.57; O 2.11 0.36 -0.18; O -2.25 0.55 0.26; O -0.07 1.31 1.93; Al -1.61 0.48 1.89; La 0.90 2.78 0.33; Al 2.71 -1.12 0.57; O 1.59 -1.94 1.68; La -1.99 1.33 -1.98; La -2.67 -2.08 -0.06; O -1.99 -1.14 2.49; Al -0.20 -1.61 -3.00; O -0.80 3.29 -1.10"}}}, "+2": {"mean_from_its_crystal_eV": {"r²SCAN": 1.83, "r²SCAN+rVV10": 1.63, "PBEsol": 1.82}, "mean_from_the_free_atom_eV": {"r²SCAN": -2.27, "r²SCAN+rVV10": -2.81, "PBEsol": -2.62, "HSE06": -1.6, "DD-PBE0": -1.73}, "r²SCAN_lowest_sites": {"cell 1": {"from_its_crystal_eV": 1.84, "charge_correction_in_that_eV": 0.21, "film's_bonds_changed": {"broken": {"Al–O": 1, "La–O": 8}, "made": {"La–O": 13}}, "neighbours_Å": "O 2.02, O 2.05, O 2.06, O 2.11", "guest's_Bader_charge_e": 0.84, "cell's_moment_μB": 0, "highest_filled_level": {"over_the_film's_valence_edge_eV": -0.16, "share_on_the_guest": 0.48}, "lowest_empty_level": {"over_the_film's_valence_edge_eV": 2.37, "share_on_the_guest": 0.52}, "atoms_within_3.6_Å_of_the_guest_xyz": "O 0.46 -0.81 1.79; O -0.02 -1.75 -1.07; O -0.38 1.73 1.06; O -0.39 0.90 -1.87; O -2.79 -0.84 -0.13; Al 2.09 -1.39 2.05; Al 1.01 1.78 -2.52; La -1.84 2.63 -0.49; La -1.70 -1.51 2.44; La -2.10 -0.76 -2.47; La 1.76 2.34 1.65; O 1.56 2.77 -1.16; Al -0.94 -3.22 -0.68"}, "cell 2": {"from_its_crystal_eV": 1.81, "charge_correction_in_that_eV": 0.36, "film's_bonds_changed": {"broken": {"Al–O": 2, "La–O": 9}, "made": {"Al–O": 3, "La–O": 12}}, "neighbours_Å": "O 2.00, O 2.00, O 2.02, O 2.07", "guest's_Bader_charge_e": 0.79, "cell's_moment_μB": 0, "highest_filled_level": {"over_the_film's_valence_edge_eV": -0.08, "share_on_the_guest": 0.48}, "lowest_empty_level": {"over_the_film's_valence_edge_eV": 2.69, "share_on_the_guest": 0.49}, "atoms_within_3.6_Å_of_the_guest_xyz": "O -0.81 1.48 1.07; O -0.97 -1.37 1.08; O 0.97 1.23 -1.27; O 0.82 -1.53 -1.14; Al 1.78 -0.25 -1.87; Al 0.23 -2.29 1.96; La -1.41 -2.59 -1.13; O -3.19 -0.27 -0.70; La -2.17 0.09 2.65; La -2.28 2.72 -0.18"}}}}, "run_times": ["the guest's starting places, by geometry alone, 2 runs: 5 to 6 s each on 4 vCPUs (AMD EPYC 9755).", "relaxations with a learned potential, and not DFT, 16 runs (106 atoms): 4 to 13 s each on one shared H100.", "relaxations at each charge, in r²SCAN at the searches' cutoff, in our DFT code, 2 runs (106 atoms): 130 to 156 s each on one H100.", "relaxations at each charge, in r²SCAN at the searches' cutoff, in our DFT code, 8 runs (106 atoms): 523 to 1,438 s each on 4 vCPUs (AMD EPYC 9755).", "relaxations of the film with the guest taken out, in r²SCAN at the searches' cutoff, in our DFT code, 5 runs (105 atoms): 323 to 714 s each on 4 vCPUs (AMD EPYC 9755).", "single points in r²SCAN, with the search for lower states, in our DFT code, 4 runs (105 atoms): 58 to 135 s each on 8 vCPUs (AMD EPYC 9755).", "single points in r²SCAN, then r²SCAN+rVV10, then PBEsol, with the search for lower states, in our DFT code, 10 runs (105 to 106 atoms): 85 to 479 s each on 8 vCPUs (AMD EPYC, AMD EPYC 9755, Intel Xeon).", "single points in HSE06, then DD-PBE0, with the search for lower states, in our DFT code, 2 runs (105 atoms): 16 to 19 s each on one H200.", "single points in HSE06, then DD-PBE0, with the search for lower states, in our DFT code, 8 runs (106 atoms): 26 to 58 s each on one H100.", "the free atom in r²SCAN, in our DFT code (1 atoms): 465 s on 8 vCPUs (AMD EPYC).", "the free atom in r²SCAN+rVV10, in our DFT code (1 atoms): 400 s on 8 vCPUs (AMD EPYC).", "the free atom in PBEsol, in our DFT code (1 atoms): 123 s on 8 vCPUs (AMD EPYC).", "the free atom in HSE06, in our DFT code (1 atoms): 120 s on 8 vCPUs (AMD EPYC).", "the free atom in DD-PBE0, in our DFT code (1 atoms): 115 s on 8 vCPUs (AMD EPYC 9755).", "the guest's own crystal, relaxed in r²SCAN, in our DFT code (1 atoms): 10 s on 8 vCPUs (AMD EPYC).", "the guest's own crystal, relaxed in r²SCAN+rVV10, in our DFT code (1 atoms): 13 s on 8 vCPUs (AMD EPYC).", "the guest's own crystal, relaxed in PBEsol, in our DFT code (1 atoms): 11 s on 8 vCPUs (AMD EPYC)."]}